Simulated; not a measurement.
{"formula": "BaPd2P", "space_group": "Cmmm", "property": "Bader charges", "method": {"name": "r²SCAN, with Bader's analysis of the density", "program": "our DFT code", "known_error": "In our tests on over 100 crystals, our DFT code's and VASP's mean charges of an element differed by 0.01 e in the median, and by about 0.3 e at most, in perchlorates, where our DFT code's match a calculation with all the electrons."}, "notes": ["Sites are numbered by element in the order of the structure's list, and are given only where an element's atoms differ by 0.05 e or more.", "A Bader charge is not an oxidation state: in a salt it's usually smaller, and in an alloy it also counts how the atoms share the space.", "Our own script averages the atoms' charges, and gives any maximum of the density on a bond between two like atoms of a non-metal or metalloid to those atoms.", "Electrons between the atoms, as in an electride, count as an atom's unless the density has a maximum there."], "values": {"mean_charges_e": {"Ba": 1.29, "Pd": -0.41, "P": -0.47}, "charges_of_unlike_sites_e": {"Pd1": -0.17, "Pd2": -0.16, "Pd3": -0.65}, "mean_basin_volumes_Å3": {"Ba": 24.3, "Pd": 21.6, "P": 17.7}}, "structure": {"cell": {"a": 4.275, "b": 18.247, "c": 4.369}, "sites": [["Ba", "4i", 0, 0.3557, 0], ["Pd", "2a", 0, 0, 0], ["Pd", "2c", 0.5, 0, 0.5], ["Pd", "4j", 0, 0.2029, 0.5], ["P", "4j", 0, 0.0708, 0.5]], "relaxed_in": "r²SCAN", "starting_structure": "a calculated one from the Alexandria database"}, "ground_state": {"method": "r²SCAN", "program": "our DFT code", "energy_above_hull_meV_per_atom": 101, "magnetic_order": "none"}, "run_times": {"this_property": ["Our DFT code, r²SCAN single point with Bader charges (8 atoms, 540 k-points): 24 s on 4 vCPUs (AMD EPYC)."]}}